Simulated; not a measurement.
{"formula": "ThTc2", "space_group": "P6_3/mmc", "property": "phonon-limited electrical resistivity", "method": {"name": "Harmonic phonons and their coupling to the electrons by linear response in PBEsol, with spin–orbit coupling, and then the Boltzmann equation, whose result our own script scales to the converged plasma energy", "program": "dft", "known_error": "In our tests on 16 heavy metals it gave 0.6 to 1.3 times the measured resistivities, and typically 0.85 times."}, "notes": ["The mesh of phonons stands for a supercell 19 Å wide. The electrons' smearing of 0.4 eV, with which the phonons were calculated, can hide a weak charge-density wave. For the sums over the Fermi surface, the phonons and their coupling were interpolated onto a much denser mesh.", "The resistivity that is given without an axis is the inverse of the conductivity's mean over directions, the mean free path is a mean too, and the plasma energy a root mean square.", "In our tests on 19 superconductors, which were without spin–orbit coupling, λ in PBEsol missed the value inferred from experiment by a factor of 1.4 on average.", "It's in PBEsol since we don't run r²SCAN's linear response with spin–orbit coupling."], "caution": "Some of these results are doubtful; see the notes after them.", "structure": {"cell": {"a": 5.229, "c": 9.789}, "sites": [["Th", "4f", "1/3", "2/3", 0.0648], ["Tc", "2a", 0, 0, 0], ["Tc", "6h", 0.8306, 0.6612, 0.25]], "relaxed_in": "r²SCAN", "starting_structure": "a calculated one from the Materials Project"}, "values": {"resistivity_300K_microohm_cm": 63, "resistivity_by_axis_300K_microohm_cm": {"a": 47, "c": 180}, "resistivity_rise_300K_percent_per_K": 0.35, "resistivity_77K_microohm_cm": 12, "resistivity_of_8nm_wire_along_best_of_three_axes_300K_microohm_cm": 57, "current_weighted_mean_free_path_300K_nm": 2.4, "drude_lifetime_300K_fs": 6.4, "electronic_thermal_conductivity_by_wiedemann_franz_300K_W_per_m_K": 12, "plasma_energy_eV": 3.5, "plasma_energy_by_axis_eV": {"a": 4.0, "c": 2.1}, "root_mean_square_fermi_speed_1e6_m_per_s": 0.33, "states_of_both_spins_at_fermi_level_per_eV_per_atom": 0.8, "electron_phonon_coupling_lambda": 0.66, "transport_electron_phonon_coupling": 0.65, "phonon_energy_below_which_half_of_the_transport_coupling_lies_meV": 11, "phonon_energy_below_which_half_of_the_resistivity_at_77K_lies_meV": 9.9}, "ground_state": {"method": "r²SCAN", "program": "dft", "energy_above_hull_meV_per_atom": 0, "magnetic_order": "none"}, "notes_on_the_results": {"notes": ["The values aren't for the structure given, but for the one to which it relaxes again in PBEsol without spin–orbit coupling, where its volume is 2.9% smaller.", "In μΩ cm, the resistivity is 1207 times the transport coupling, λ_tr, over the square of the plasma energy in eV, times 0.98 for how fully 300 K excites the phonons, and times 1.00 for the rest: the current favours the states that scatter least, and the bands change within kT of the Fermi level. The rise with temperature and the value at 77 K are by Ziman's formula, which at 77 K lay 10 to 80% above the full Boltzmann equation in our tests.", "The mean free path is so short that a real crystal's resistivity would begin to saturate, below the value given. The wire is a square one along the best of three directions at right angles, whose walls scatter every electron diffusely. Wires in other directions may differ: in our two tests on cubic metals, they gave up to 7% more in NiAl, and about twice as much in ReO₃.", "The mean free path isn't scaled to the converged plasma energy, and its convergence with the mesh for the Fermi surface wasn't checked. With an eighth of the points on the mesh for the Fermi surface, the resistivity comes out within 1%, and the wire's differs by under 1%. The full mesh's density of states is within 3% of the converged one. There were 2 runs, in which the phonons' mesh, the k-points and the Fermi surface's mesh stood for supercells of the following widths. At 16, 31 and 94 Å, the softest phonons depended much on their interpolation, and λ was 0.65. The run at 19, 38 and 96 Å gave this result.", "The remaining notes are on the crystal's structure and ground state.", "Learned potentials relaxed some other structures of this formula and put them higher, and DFT didn't calculate them, so one may still be lower."]}, "run_times": {"this_property": ["PBEsol single point, 2 runs (12 atoms): 6 s (75 k-points) and 13 s (500 k-points) on 4 vCPUs (AMD EPYC).", "PBEsol relaxation (12 atoms, 196 k-points, 6 steps): 19 s on 4 vCPUs (AMD EPYC).", "PBEsol+SOC DFPT electron–phonon coupling with its ground state, Boltzmann resistivity and Eliashberg equations, 2 runs (12 atoms): 99 min (144 k-points, 18-point q-mesh, 3,888-point fine k- and q-mesh) and 2.6 h (256 k-points, 32-point q-mesh, 4,000-point fine k- and q-mesh) on 60 vCPUs (Intel Xeon).", "Together these used 254 vCPU-hours."]}}